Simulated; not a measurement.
{"formula": "Fr3UF7", "space_group": "Cm", "property": "band gap", "method": {"name": "HSE06, without phonons or spin–orbit coupling", "program": "dft", "known_error": "We have no test on such magnets, and in our tests on four magnetic dioxides of actinides HSE06 missed the measured gap by 0.3 eV on average."}, "notes": ["Spin–orbit coupling, which is left out, splits the 5f bands of uranium, and may change this gap markedly.", "Coordinates of k are in the reciprocal axes of the conventional cell.", "The remaining notes are on the crystal's structure and ground state.", "Nearly all the compounds of Fr from which the hull is built are copies of like elements' compounds, so a missing competing phase is likelier than usual.", "The ground state's moments on uranium are the spins alone, without the orbital moments that spin–orbit coupling brings. The real moments on uranium, and their order, may be quite different, or they may vanish.", "r²SCAN+U can choose the wrong magnetic order, or give one to a crystal that really has none."], "caution": "The crystal's structure or ground state is in some doubt; see the notes after the results.", "structure": {"cell": {"a": 10.077, "b": 9.33, "c": 7.661, "beta": 129.8}, "sites": [["Fr", "2a", 0, 0, 0], ["Fr", "4b", 0.0161, 0.2643, 0.5683], ["U", "2a", 0.5518, 0, 0.1143], ["F", "2a", 0.3798, 0, 0.2001], ["F", "2a", 0.708, 0, 1.0053], ["F", "2a", 0.8211, 0, 0.4804], ["F", "4b", 0.1153, 0.2759, 0.2576], ["F", "4b", 0.3812, 0.1511, 0.82]], "relaxed_in": "r²SCAN+U (U = 1 eV on uranium)", "starting_structure": "a guess, made by putting other elements into another crystal's structure, with its cell estimated from like compounds, by learned potentials and a fit to DFT's volumes"}, "values": {"band_gap_eV": 3.65, "gap_type": "direct", "valence_top_at": "Γ", "conduction_bottom_at": "Γ", "least_direct_gap_eV": 3.65, "band_gap_with_spin_orbit_eV": null, "sizes_of_the_largest_moments_within_atomic_spheres_μB": {"U": 1.67}}, "ground_state": {"method": "r²SCAN+U", "program": "dft", "energy_above_hull_meV_per_atom": 8, "band_gap_eV": 2.1, "band_gap_with_spin_orbit_eV": 1.81, "magnetic_order": "ferromagnetic", "kind_of_order_is_decided_in_this_method": false}, "notes_on_the_results": {"notes": ["Both edges belong to the majority spin.", "The valence bands are as high at the zone-boundary point k = (0, 0, 0.5), to within 0.01 eV.", "HSE06 with spin–orbit coupling isn't set up here for magnets. The change that the coupling makes in r²SCAN+U would leave a gap of 3.37 eV, but what it does to this partly filled shell there needn't hold in HSE06.", "The remaining notes are on the crystal's structure and ground state.", "The magnetic order is undecided, since the lowest states are too close to rank with confidence."]}, "run_times": {"this_property": ["HSE06 single point with band energies, 2 runs (11 atoms, 3×3×3 k-mesh, bands at 7 k-points, spin-polarised): 5.6 to 12 min each on 32 vCPUs.", "PBEsol+U single point, 2 runs (11 atoms, 12 k-points, spin-polarised): 21 to 78 s each on 4 vCPUs (Intel Xeon).", "PBEsol+U search for the lowest filling of the orbitals (11 atoms, 12 k-points, spin-polarised, light settings): 2.9 min on 4 vCPUs (Intel Xeon).", "Together these used 9.5 vCPU-hours."]}}